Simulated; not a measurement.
{"formula": "Na2ScSbSe4", "space_group": "P2/m", "property": "relaxed structure and formation energy", "method": {"name": "r²SCAN+rVV10", "program": "dft"}, "notes": ["A learned potential took the relaxation's first steps, and DFT finished it. No distortion of lower symmetry was looked for, except any that an order of spins or orbitals brings, so the crystal may be unstable against one.", "The values with spin–orbit coupling rest on a further run, with no atom moved. All the others leave it out.", "The hull is built from a list of measured and predicted phases of these elements, in the same method. Most of those were relaxed by a learned potential and then loosely by DFT, which in a few left the potential's cell as it was.", "In our tests the cohesive energies of 22 transition metals missed by 0.4 eV per atom on average, and a compound carries its elements' errors in proportion.", "A label such as Na1 counts that element's sites, in the structure's order.", "The formation energy is relative to bcc Na, hcp Sc (ferromagnetic in r²SCAN+rVV10, unlike the real metal; the moments lower that metal by about 40 meV per Sc atom), rhombohedral Sb and trigonal Se.", "Our list of phases has no other structure of this formula, so none was compared.", "The gap in r²SCAN+rVV10 is typically 20 to 30% too narrow, by our tests."], "structure": {"cell": {"a": 7.014, "b": 4.003, "c": 7.223, "beta": 108.49}, "sites": [["Na", "1a", 0, 0, 0], ["Na", "1e", 0.5, 0.5, 0], ["Sc", "1f", 0, 0.5, 0.5], ["Sb", "1g", 0.5, 0, 0.5], ["Se", "2m", 0.2309, 0, 0.7224], ["Se", "2n", 0.2436, 0.5, 0.2701]], "relaxed_in": "r²SCAN+rVV10", "before_relaxation": {"source": "a calculated one from the Alexandria database", "space_group": "P2/m", "cell": {"a": 7.086, "b": 4.045, "c": 7.355, "beta": 108.36}, "sites": [["Na", "1a", 0, 0, 0], ["Na", "1e", 0.5, 0.5, 0], ["Sc", "1f", 0, 0.5, 0.5], ["Sb", "1g", 0.5, 0, 0.5], ["Se", "2m", 0.2293, 0, 0.719], ["Se", "2n", 0.2443, 0.5, 0.2736]]}}, "values": {"formation_energy_eV_per_atom": -1.283, "energy_above_hull_meV_per_atom": 16, "cohesive_energy_eV_per_atom": 3.79, "band_gap_eV": 1.5, "gap_is_direct": false, "least_direct_gap_eV": 1.58, "density_g_per_cm3": 4.56, "volume_Å3_per_atom": 24.04, "magnetic_order": "none", "formation_energy_with_spin_orbit_eV_per_atom": -1.279, "band_gap_with_spin_orbit_eV": 1.47, "least_direct_gap_with_spin_orbit_eV": 1.51, "dimensions_of_bonding": 3, "is_polar": false, "nearest_neighbours_Å": {"Sc–Se": 2.73, "Sb–Se": 2.84, "Na–Se": 2.94}, "neighbours": {"Na1": "6 Se (4 at 2.94 and 2 at 2.95 Å) [NaSe₆ octahedron, angles 83 to 97°]", "Na2": "6 Se (4 at 3.03 and 2 at 3.04 Å) [NaSe₆ octahedron, angles 83 to 97°]", "Sc": "6 Se (2 at 2.73 and 4 at 2.75 Å) [ScSe₆ octahedron, angles 87 to 93°]", "Sb": "6 Se (2 at 2.84 and 4 at 2.85 Å) [SbSe₆ octahedron, angles 85 to 95°]", "Se1": "2 Sc at 2.75 Å, 1 Sb at 2.84 Å and 3 Na (1 at 2.95 and 2 at 3.03 Å)", "Se2": "1 Sc at 2.73 Å, 2 Sb at 2.85 Å and 3 Na (2 at 2.94 and 1 at 3.04 Å)"}, "lowest_mixture_of_other_formulas": [{"formula": "NaSbSe2", "space_group": "C2/c", "share_of_atoms": 0.5, "formation_energy_eV_per_atom": -0.751, "structure_is_by_analogy": true}, {"formula": "NaScSe2", "space_group": "R-3m", "share_of_atoms": 0.5, "formation_energy_eV_per_atom": -1.847, "structure_is_by_analogy": true}], "energy_above_that_mixture_meV_per_atom": 16}, "notes_on_the_results": {"notes": ["Through its 6 Se, Na1 shares edges with 6 Na, 4 Sc and 2 Sb, and corners with 6 Sb. Through its 6 Se, Na2 shares edges with 6 Na, 2 Sc and 4 Sb, and corners with 6 Sc. Through its 6 Se, Sc shares edges with 6 Na, 2 Sc and 4 Sb, and corners with 6 Na. Through its 6 Se, Sb shares edges with 6 Na, 4 Sc and 2 Sb, and corners with 6 Na.", "No moments survive from a start with parallel spins.", "The band gap is indirect, from the zone-boundary point k = (0, 0.5, 0) to Γ. The least direct gap lies at the zone-boundary point k = (0.5, 0, 0). Here k is in the reciprocal axes of the conventional cell."], "on_the_method": {"known_error": "On compounds with a large volume per atom in our tests, it missed measured formation enthalpies by 0.06 eV per atom and volumes by 1.7% on average. Its competing phases and elements may have used any of our builds. Put on one zero, their energies agreed within 0.13 meV per atom in nine of ten, but about one magnetic run in fifty ended in another state."}}, "run_times": {"relaxation_and_ground_state": ["The learned potential PET-MAD, first guess at the structure, which DFT may not use (8 atoms): 8 s on 4 vCPUs (AMD EPYC).", "r²SCAN+rVV10 single point, 3 runs (8 atoms): from 5 s (32 k-points) to 9 s (200 k-points) on 4 vCPUs, summing to 21 s.", "r²SCAN+rVV10 relaxation (8 atoms, 54 k-points, 5 steps): 8 s on 4 vCPUs (AMD EPYC).", "r²SCAN+rVV10 single point with band energies (8 atoms, 54 k-points, bands at 114 k-points): 9 s on 16 vCPUs (Intel Xeon).", "r²SCAN+rVV10 single point with band energies (8 atoms, 54 k-points, bands at 43 k-points): 16 s on 4 vCPUs (Intel Xeon).", "r²SCAN+rVV10+SOC single point with band energies (8 atoms, 32 k-points, bands at 11 k-points): 8 s on 16 vCPUs (Intel Xeon).", "Together these used 8.1 vCPU-minutes."]}}